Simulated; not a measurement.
{"formula": "Hf2Ta2C3", "space_group": "C2/m", "property": "surface energy and work function", "of": {"face": "(1 0 0)", "termination": "half a plane of C, with Hf at 1.26 Å beneath it as cut"}, "method": {"name": "r²SCAN on a slab", "program": "dft", "known_error": "In our r²SCAN tests, work functions were 0.2 eV too low on average and up to 0.7 (37 faces of 16 crystals), and five elements' mean surface energies within 21% of measurement; compounds' are untested."}, "notes": ["The surface stress is rough: in our test on one face of a metal, it went from 0.8 to 1.9 N/m with the mesh and the thickness.", "The cut leaves half of one plane on each side, and a face that ends in a whole plane can have very different values.", "The slab is bare and stoichiometric. A learned potential (PET-OMat) chose its cut and starting positions, from which r²SCAN relaxed it. A reconstruction may have been missed, and no other thickness was tried.", "The values leave out spin–orbit coupling."], "structure": {"cell": {"a": 10.821, "b": 3.225, "c": 5.486, "beta": 103.78}, "sites": [["Hf", "4i", 0.3798, 0, 0.1377], ["Ta", "4i", 0.138, 0, 0.3568], ["C", "2a", 0, 0, 0], ["C", "4i", 0.2505, 0, 0.7484]], "relaxed_in": "r²SCAN", "starting_structure": "a calculated one from the Alexandria database", "slab": {"atoms": 42, "thickness_A": 15.8, "surface_cell": {"a": 5.49, "b": 6.45, "gamma": 90.0}}}, "values": {"surface_energy_J_per_m2": 3.24, "work_function_eV": 5.17, "tensile_surface_stress_averaged_over_directions_N_per_m": 1.3, "outer_atoms_move_out_from_slab_middle_A": {"C": -0.19}}, "ground_state": {"method": "r²SCAN", "program": "dft", "energy_above_hull_meV_per_atom": 39, "magnetic_order": "none"}, "notes_on_the_results": {"notes": ["The cut breaks 22.6 Hf–Ta (3.20 Å), 11.3 Hf–C (2.31 Å), 5.7 Hf–Hf (3.31 Å), 5.7 Ta–C (2.16 Å) and 5.7 Ta–Ta (3.69 Å) bonds per nm², for the two new faces together.", "Another cut of this face gives 3.43 J/m², as the mean of its two sides."]}, "run_times": {"this_property": ["The learned potential PET-OMat, first guess at the structure, which DFT may not use (7 atoms): 8 s on 4 vCPUs (Intel Xeon).", "The learned potential PET-OMat, screening and relaxations of candidate slabs, 4 runs (at most 112 atoms): from 26 s (1 face) to 95 s (15 faces) on 16 vCPUs, summing to 3.6 min.", "r²SCAN relaxation in a fixed cell, 2 runs (cell with vacuum, 6 steps): 67 s (21 atoms, 84 k-points) and 2.2 min (28 atoms, 72 k-points) on 4 vCPUs (AMD EPYC 9R45).", "r²SCAN single point, 3 runs: from 1.7 min (7 atoms, 2,176 k-points) to 5.0 min (28 atoms, 136 k-points, cell with vacuum) on 4 vCPUs (Intel Xeon), summing to 8.7 min.", "r²SCAN single point (7 atoms, 2,210 k-points): 23 s on 16 vCPUs (AMD EPYC).", "r²SCAN relaxation in a fixed cell, 2 runs (cell with vacuum): 45 s (21 atoms, 84 k-points, 5 steps) and 2.3 min (42 atoms, 42 k-points, 6 steps) on 16 vCPUs (Intel Xeon).", "r²SCAN single point, 4 runs: from 33 s (14 atoms, 1,170 k-points) to 65 s (42 atoms, 90 k-points, cell with vacuum) on 16 vCPUs, summing to 3.1 min.", "Together these used 3.5 vCPU-hours.", "These runs were for 4 cuts of its faces together."]}}